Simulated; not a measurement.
{"material": "amorphous Si₅₆Ca₃₂Y₁₂ oxide", "nominal_atomic_percent": {"Ca": 12.21, "O": 61.83, "Si": 21.37, "Y": 4.58}, "how_its_cells_were_made": "The learned potential PET-MAD-S 1.6 cooled 6 melts of about 98 atoms (starting temperature 3500 to 4200 K) at 77 to 92 K/ps, with its pressure corrected to DFT's, to 45% of their starting temperature, and then to 300 K in a few ps. VASP, in r²SCAN+rVV10 without spin, then relaxed each glass's atoms and volume at 0 K. Springs kept the hot anions from pairing. So fast a quench leaves more disorder than a real glass has, and the composition may really crystallise or unmix.", "cell": "Number 2 of 6. One cell's values scatter about the glass's.", "atoms_in_the_cell": {"Ca": 12, "O": 60, "Si": 21, "Y": 4}, "structure": {"method": "A learned potential's quench, last relaxed in r²SCAN+rVV10 by our DFT code.", "cubic_cell_side_angstrom": 10.919, "positions_angstrom": {"Ca": [[5.43, 9.04, 1.93], [9.01, 0.56, 2.17], [9.14, 2.08, 10.48], [10.18, 9.96, 5.8], [5.2, 7.41, 5.32], [2.91, 6.15, 2.93], [4.25, 1.8, 6.7], [7.4, 6.42, 2.03], [7.06, 0.8, 4.9], [10.37, 3.5, 7.81], [1.37, 7.03, 7.92], [0.63, 4.33, 0.97]], "O": [[0.5, 2.31, 10.63], [5.04, 10.58, 4.41], [10.14, 5.02, 5.94], [2.19, 2.36, 1.7], [8.78, 7.97, 5.61], [3.97, 4.09, 3.26], [5.51, 8.27, 8.2], [7.46, 10.33, 9.2], [2.37, 0.41, 10.76], [2.67, 10.55, 3.21], [8.26, 4.75, 3.37], [2.79, 1.63, 4.93], [0.45, 9.1, 3.36], [4.97, 6.78, 1.3], [7.34, 9.05, 0.73], [9.11, 1.45, 8.27], [7.35, 4.72, 0.45], [9.25, 7.63, 3.04], [7.28, 1.01, 0.62], [10.73, 3.94, 3.52], [6.77, 6.64, 6.72], [2.98, 9.79, 5.84], [9.49, 4.3, 9.72], [0.74, 9.1, 7.17], [2.87, 8.72, 8.17], [6.81, 7.92, 3.72], [4.2, 9.55, 10.24], [8.63, 2.14, 3.93], [5.79, 5.25, 4.78], [3.72, 3.88, 5.86], [0.44, 0.55, 4.32], [5.47, 2.81, 0.96], [9.1, 8.53, 9.72], [1.68, 4.69, 7.57], [1.71, 5.21, 4.99], [9.46, 2.96, 1.59], [4.98, 4.84, 10.29], [5.36, 3.66, 7.7], [9.13, 6.42, 0.36], [2.71, 5.46, 0.74], [0.73, 6.49, 2.55], [0.55, 2.84, 5.73], [8.49, 10.06, 3.95], [4.92, 0.37, 1.66], [3.18, 0.19, 8.23], [6.64, 1.4, 7.47], [3.58, 6.31, 6.69], [6.91, 3.04, 9.59], [7.95, 3.76, 7.12], [3.91, 6.94, 9.71], [7.5, 6.16, 9.16], [1.22, 0.55, 6.78], [0.27, 6.83, 9.71], [4.9, 1.1, 10.04], [8.11, 10.32, 6.76], [5.48, 2.49, 4.69], [3.8, 8.29, 3.76], [10.69, 8.39, 0.96], [0.57, 0.35, 1.72], [9.45, 10.78, 0.08]], "Si": [[8.29, 8.46, 4.12], [4.84, 3.99, 4.61], [6.13, 3.81, 10.81], [0.31, 4.33, 5.0], [1.3, 1.43, 5.43], [1.06, 10.57, 3.08], [8.28, 9.8, 10.58], [2.11, 10.01, 7.25], [9.16, 3.42, 3.1], [6.8, 3.01, 7.93], [1.38, 1.41, 0.67], [2.67, 5.0, 6.36], [4.17, 8.44, 9.06], [10.14, 7.58, 10.6], [5.73, 1.2, 0.56], [10.79, 7.8, 2.47], [8.42, 5.36, 10.22], [3.64, 9.79, 4.36], [7.93, 0.43, 7.99], [3.62, 0.13, 9.81], [4.08, 6.02, 0.19]], "Y": [[7.74, 8.2, 7.82], [7.98, 5.32, 5.51], [3.87, 1.85, 2.97], [5.39, 5.82, 8.15]]}}, "density": {"method": "The volume that VASP's r²SCAN+rVV10 gave after the learned potential's quench.", "known_error": "It was 4% from the measured density (root mean square) in 45 oxide glasses and dense films.", "g_per_cm3": 3.04}, "thermal_conductivity": {"method": "Calculated by the harmonic theory of Allen and Feldman, in r²SCAN+rVV10 without spin, by our plane-wave PAW DFT code. That relaxed the cell's atoms again at its volume, to 0.003 eV/Å, and found its force constants by perturbation theory, at 500 eV and Γ. They were interpolated to 4×4×4 wavevectors, with the long-ranged forces of the Born charges. A mode's diffusivity sums its couplings to the others by the heat flux, and we gave that sum's delta function a Gaussian's standard deviation of 1.3 meV, which is four spacings of the lower half of the modes. The modes have Bose–Einstein statistics, and the structure is frozen at every temperature. Anharmonicity, the long free paths of sound waves, any electrons' heat and a film's interfaces are left out.", "known_error": "It usually reads low, and it failed its check on films. For about 55 bulk oxide glasses at room temperature, it gave a median 0.8 of the measured value, and 0.65 to 1.1 for eight in ten. About a quarter of those were measured as diffusivities, which we multiplied by our own heat capacities. For 19 oxide and nitride films the median was 0.8 too, but that range was 0.5 to 1.6, and it predicted the changes between one laboratory's films no better than assuming none. In–Zn and In–Ga–Zn oxides read 0.45 to 0.75, and no oxide of Hf or Zr could be checked. Other temperatures are nearly unchecked, and the cold values can be much lower still, as Si₃N₄'s was at 100 K.", "at_300_k_w_per_m_k": 0.832, "along_x_y_and_z_at_300_k_w_per_m_k": [0.747, 0.91, 0.838], "by_temperature_w_per_m_k": {"100 K": 0.446, "150 K": 0.605, "200 K": 0.708, "250 K": 0.78, "300 K": 0.832, "400 K": 0.901, "500 K": 0.944, "600 K": 0.971}}, "dielectric_response": {"method": "Perturbation theory in r²SCAN+rVV10 by our DFT code, on a shifted 2×2×2 mesh, with the ions' part from the harmonic modes at Γ. One soft mode can dominate that part in a cell.", "known_error": "These weren't themselves checked against measurements. In 356 oxide cells both constants were a median 2% above those of a method in VASP, whose static constant erred by about 25% against measured oxides. That one was 1.6 to 1.8 times too high for five of nine films with much La or Zr, and only 0.4 to 0.6 of the four highest measured constants, those of Nb₂O₅, SrTa₂O₆, LaLuO₃ and a bismuth borate.", "electronic_dielectric_constant": 2.74, "static_dielectric_constant": 9.93, "mean_born_charges_e": {"Ca": 2.41, "O": -1.82, "Si": 3.13, "Y": 3.58}}, "run_times": ["r²SCAN+rVV10 relaxation, perturbation theory with a field and Allen–Feldman sums in our DFT code (97 atoms): 406 s on 16 vCPUs (AMD EPYC)."]}